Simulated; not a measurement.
{"formula": "TaCoRuGa", "space_group": "F-43m", "property": "magnetic ground state among collinear orders", "method": {"name": "r²SCAN", "program": "dft", "known_error": "On metals of V to Ni other than oxides and halides in our tests, it told rightly whether a magnet has a net moment or is an antiferromagnet in 82 of 96, made strong magnets' net moments 14% too large on average, and gave moments to 13 of 22 that have no magnetic order. Its competing phases and elements may have used any of our builds. Put on one zero, their energies agreed within 0.13 meV per atom in nine of ten, but about one magnetic run in fifty ended in another state."}, "notes": ["The moments are spins alone, and a site's is that within a sphere whose radius is about 0.4 of its atom's shortest bond.", "The values with spin–orbit coupling rest on a further run, with no atom moved and the spins started along c. All the others leave it out.", "r²SCAN puts the magnetic metals Cr, Fe and Co too low in energy beside many of their compounds, so one that has been made can seem unstable, most of all where that element is among its competing phases.", "Plain r²SCAN's moments in the antiferromagnetic metals that we tested were about right where the measured ones are large, but 1 to 2 μB too high where those are about 2 μB or less. Plain r²SCAN also gives moments, small or large, to many metals that have no magnetic order."], "caution": "Some of these results are doubtful; see the notes after them.", "structure": {"cell": {"a": 6.06}, "sites": [["Ta", "4a", 0, 0, 0], ["Co", "4c", 0.25, 0.25, 0.25], ["Ru", "4d", 0.75, 0.75, 0.75], ["Ga", "4b", 0.5, 0.5, 0.5]], "relaxed_in": "r²SCAN", "starting_structure": "a calculated one from the Open Quantum Materials Database"}, "values": {"magnetic_order": "antiferromagnetic", "kind_of_order_is_decided_in_this_method": true, "net_moment_μB_per_formula_unit": 0.0, "site_moments_μB": {"Co": [1.38, -1.38], "Ru": [0.16, -0.16]}, "with_spin_orbit": {"sizes_of_spin_moments_μB": {"Co": 1.38, "Ru": 0.16}}, "without_it_on_the_same_k_points": {"sizes_of_spin_moments_μB": {"Co": 1.38, "Ru": 0.16}}, "list_of_orders": [{"order": "the ground state's order (spins opposed in 2/3 of the Co–Co pairs at 4.29 Å and none at 6.06 Å)", "energy_meV_per_magnetic_atom": -49}, {"order": "parallel spins", "energy_meV_per_magnetic_atom": 0}, {"order": "spins opposed in 2/3 of the Co–Co pairs at 4.29 Å and 1/3 at 6.06 Å", "energy_meV_per_magnetic_atom": 13.5}, {"order": "spins opposed in half of the Co–Co pairs at 4.29 Å and all at 6.06 Å", "energy_meV_per_magnetic_atom": 193}]}, "ground_state": {"method": "r²SCAN", "program": "dft", "energy_above_hull_meV_per_atom": 76}, "notes_on_the_results": {"notes": ["By their coarse meshes of k-points, the list's energies can be several meV off.", "Spins are opposed in 2/3 of the Co–Co pairs at 4.29 Å and in none at 6.06 Å. The spins form alternating (100) layers, 3.0 Å apart.", "This is the lowest state found from five collinear starts. The list's distances and energies, per Co, are from rougher runs with fewer k-points, on the structure relaxed from parallel spins. With the full k-points, and relaxed only where that promised a gain, this state lies 49 meV per Co below parallel spins. Relaxing this order promised next to no gain, so its structure is the one to which the parallel start relaxed. The list leaves out the state without moments, which lies at +312."]}}